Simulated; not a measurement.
{"formula": "Ni3Pd2Pt", "space_group": "P-1", "property": "relaxed structure and formation energy", "method": {"name": "r²SCAN", "program": "dft", "known_error": "On magnetic metals in our tests, it missed measured formation enthalpies by 0.08 eV per atom and volumes by 2% on average. Its competing phases and elements may have used any of our builds. Put on one zero, their energies agreed within 0.13 meV per atom in nine of ten, but about one magnetic run in fifty ended in another state."}, "notes": ["A learned potential took the relaxation's first steps, and DFT finished it. No distortion of lower symmetry was looked for, except any that an order of spins or orbitals brings, so the crystal may be unstable against one.", "The values with spin–orbit coupling rest on a further run, with no atom moved and the spins started along c. All the others leave it out.", "The hull is built from a list of measured and predicted phases of these elements, in the same method. Most of those were relaxed by a learned potential and then loosely by DFT, which in a few left the potential's cell as it was.", "In our tests the cohesive energies of 22 transition metals missed by 0.4 eV per atom on average, and a compound carries its elements' errors in proportion.", "The states at the Fermi level are averaged over about 0.1 eV.", "A label such as Ni1 counts that element's sites, in the structure's order.", "The formation energy is relative to ferromagnetic fcc Ni, fcc Pd (ferromagnetic in r²SCAN, unlike the real metal; the moments lower that metal by about 10 meV per Pd atom) and fcc Pt.", "Our list of phases has no other structure of this formula, so none was compared.", "r²SCAN can give a metal moments that are too large, or that the real one lacks, and can choose the wrong order."], "structure": {"cell": {"a": 4.617, "b": 5.228, "c": 6.491, "alpha": 91.54, "beta": 91.46, "gamma": 91.65}, "sites": [["Ni", "2i", 0.0703, 0.37, 0.3349], ["Ni", "2i", 0.2326, 0.6279, 0.999], ["Ni", "2i", 0.4084, 0.883, 0.6679], ["Pd", "2i", 0.2587, 0.1395, 0.0117], ["Pd", "2i", 0.4194, 0.3947, 0.6752], ["Pt", "2i", 0.0944, 0.8694, 0.3388]], "relaxed_in": "r²SCAN", "before_relaxation": {"source": "a calculated one from the Alexandria database", "space_group": "P-1", "cell": {"a": 4.651, "b": 5.282, "c": 6.553, "alpha": 91.63, "beta": 91.24, "gamma": 91.38}, "sites": [["Ni", "2i", 0.0726, 0.3707, 0.3354], ["Ni", "2i", 0.2348, 0.6277, 0.9988], ["Ni", "2i", 0.4082, 0.8837, 0.6658], ["Pd", "2i", 0.258, 0.1383, 0.0103], ["Pd", "2i", 0.4184, 0.393, 0.6737], ["Pt", "2i", 0.0926, 0.8702, 0.3366]]}}, "values": {"formation_energy_eV_per_atom": -0.018, "energy_above_hull_meV_per_atom": 47, "cohesive_energy_eV_per_atom": 4.66, "band_gap_eV": 0.0, "states_at_fermi_level_per_eV_per_atom": 0.93, "unenhanced_sommerfeld_coefficient_mJ_per_K2_per_mol_of_atoms": 2.18, "density_g_per_cm3": 12.39, "volume_Å3_per_atom": 13.04, "magnetic_order": "ferromagnetic", "kind_of_order_is_decided_in_this_method": true, "net_moment_μB_per_formula_unit": 3.57, "formation_energy_with_spin_orbit_eV_per_atom": -0.015, "band_gap_with_spin_orbit_eV": 0.0, "states_at_fermi_level_with_spin_orbit_per_eV_per_atom": 0.95, "dimensions_of_bonding": 3, "is_polar": false, "nearest_neighbours_Å": {"Ni–Ni": 2.5, "Ni–Pt": 2.55, "Ni–Pd": 2.56}, "neighbours": {"Ni1": "5 Ni at 2.54 to 2.78 Å, 4 Pd at 2.57 to 2.70 Å and 3 Pt (2 at 2.61 and 1 at 2.62 Å) [cuboctahedron]", "Ni2": "5 Ni at 2.50 to 2.84 Å, 6 Pd at 2.56 to 2.67 Å and 1 Pt at 2.61 Å [cuboctahedron]", "Ni3": "4 Ni at 2.54 to 2.78 Å, 3 Pt (1 at 2.55, 1 at 2.60 and 1 at 2.69 Å) and 5 Pd at 2.56 to 2.77 Å [cuboctahedron]", "Pd1": "7 Ni at 2.56 to 2.69 Å, 2 Pt at 2.69 and 2.76 Å and 3 Pd (2 at 2.70 and 1 at 2.76 Å) [cuboctahedron]", "Pd2": "8 Ni at 2.56 to 2.77 Å, 2 Pd at 2.67 and 2.70 Å and 2 Pt at 2.67 and 2.71 Å [cuboctahedron]", "Pt": "7 Ni at 2.55 to 2.69 Å, 1 Pt at 2.65 Å and 4 Pd at 2.67 to 2.76 Å [cuboctahedron]"}, "lowest_mixture_of_other_formulas": [{"formula": "NiPd3", "space_group": "P4/mmm", "share_of_atoms": 0.444, "formation_energy_eV_per_atom": -0.023, "structure_is_by_analogy": true}, {"formula": "Ni3Pt", "space_group": "Pm-3m", "share_of_atoms": 0.444, "formation_energy_eV_per_atom": -0.09, "structure_is_from": "the Materials Project"}, {"formula": "NiPt", "space_group": "P4/mmm", "share_of_atoms": 0.111, "formation_energy_eV_per_atom": -0.132, "structure_is_from": "the Materials Project"}], "energy_above_that_mixture_meV_per_atom": 47}, "run_times": {"relaxation_and_ground_state": ["The learned potential PET-OMat, first guess at the structure, which DFT may not use (12 atoms): 11 s on 4 vCPUs (AMD EPYC).", "r²SCAN single point (12 atoms, 60 k-points, spin-polarised): 53 s on 4 vCPUs (Intel Xeon).", "r²SCAN single point, 47 runs: from 10 s (12 atoms, 288 k-points, light settings) to 3.5 min (24 atoms, 144 k-points, spin-polarised, light settings) on 16 vCPUs (Intel Xeon), summing to 61 min.", "r²SCAN relaxation, 3 runs (spin-polarised): from 62 s (12 atoms, 240 k-points, 5 steps) to 2.6 min (12 atoms, 560 k-points, 4 steps) on 16 vCPUs (Intel Xeon), summing to 5.8 min.", "r²SCAN single point with band energies, 2 runs (12 atoms, 560 k-points, bands at 343 k-points, spin-polarised): 87 s to 2.4 min each on 16 vCPUs (Intel Xeon).", "r²SCAN single point with density of states (12 atoms, 126 k-points, 1,008-point k-mesh for the density of states, spin-polarised): 58 s on 16 vCPUs (Intel Xeon).", "r²SCAN+SOC single point with density of states (12 atoms, 126 k-points, 1,008-point k-mesh for the density of states): 4.8 min on 16 vCPUs (Intel Xeon).", "Together these used 21 vCPU-hours."]}}